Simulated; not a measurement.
{"formula": "La3Mg2Pt3", "space_group": "P6_3/mcm", "property": "orbital make-up of the electronic states", "method": {"name": "r²SCAN, with Löwdin's projections of the states", "program": "our DFT code", "known_error": "In our tests on 61 crystals, our DFT code and VASP agreed within 0.05 eV on a centre and 1 point on a share nine times in ten, but another choice of orbitals often changes a share by 10 to 60% of itself, and typically moves a centre by 0.1 eV, or by 0.3 for an early metal's d and 0.7 for a metal's p."}, "notes": ["Our DFT code projects the states on free atoms' orbitals, made orthogonal by Löwdin's method, and our own script averages over energy, so counts and shares are approximate.", "A shell's centre is the mean energy of the middle 80% of its filled states, over all its element's atoms, and its marks are the means around their 10% and 90% points. Its count includes its share of the bonds, so a formally empty shell has one too.", "Energies are from the Fermi level, and states are counted down to −12 eV, or −17 for La 5d. A shell may have gaps between its marks, so its centre is a mean and needn't be a level. Weight in a distant band can pull a mark far out, and the centre too.", "Densities of states are of both spins, and are converged to about 5%, except beside narrow peaks and in dips. Those at the Fermi level are averaged over about 0.1 eV, so beside a steep edge they take in its tail.", "The rest of the states lies in shells that aren't named, such as most elements' outer s, or in no orbital, as between the atoms. Most metals' empty p shells aren't projected on, so their neighbours' counts and shares take in part of that weight.", "The d shell of La is wide enough to take in part of the neighbours' states, so its weight in the filled states and at the Fermi level can be too high.", "The f shell of La is empty in the free atom, so its count is mixed in from other states, and its weight in the filled states and at the Fermi level depends much on the projection.", "These states are calculated without spin–orbit coupling, which would split Pt 5d."], "structure": {"cell": {"a": 8.589, "c": 6.029}, "sites": [["La", "6g", 0.2732, 0, 0.25], ["Mg", "4d", "1/3", "2/3", 0], ["Pt", "6g", 0.6063, 0, 0.25]], "relaxed_in": "r²SCAN", "starting_structure": "a calculated one from the Alexandria database"}, "values": {"filled_shells": {"La 5d": {"electrons_per_atom": 2.3, "centre_eV": -2.43, "lower_mark_eV": -4.5, "upper_mark_eV": -0.3}, "La 4f": {"electrons_per_atom": 0.2, "centre_eV": -2.28, "lower_mark_eV": -4.0, "upper_mark_eV": -0.2}, "Pt 5d": {"electrons_per_atom": 9.0, "centre_eV": -3.39, "lower_mark_eV": -4.2, "upper_mark_eV": -2.6}}, "states_at_the_fermi_level_per_eV_per_atom": 0.69, "mean_states_per_eV_per_atom_in_ranges_from_the_fermi_level": {"−1.5 to 0 eV": 0.5, "−0.3 to 0 eV": 0.54, "0 to 0.3 eV": 0.66, "0 to 1.5 eV": 0.66}, "shares_at_the_fermi_level_percent": {"La 5d": 56, "Pt 5d": 7, "La 4f": 6, "the rest": 31}, "states_at_the_fermi_level_per_eV_per_atom_of_its_element": {"La 5d": 1.04, "La 4f": 0.11, "Pt 5d": 0.13}}, "ground_state": {"method": "r²SCAN", "program": "our DFT code", "energy_above_hull_meV_per_atom": 61, "magnetic_order": "none"}, "notes_on_the_results": {"notes": ["Within 1.5 eV of the Fermi level the density of states, per eV and atom and averaged over about 0.1 eV, is highest (1.28) at the upper end of that range. Within 1.5 eV of the Fermi level it is lowest (0.25) at the lower end of that range."]}, "run_times": {"this_property": ["Our DFT code, r²SCAN single point with density of states (16 atoms, 150 k-points, 891-point k-mesh for the density of states): 49 s on 16 vCPUs (Intel Xeon)."]}}